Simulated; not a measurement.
{"formula": "HfO(SO4)", "space_group": "Pnma", "property": "electric field gradients and quadrupole couplings", "method": {"name": "r²SCAN", "program": "dft", "known_error": "In our tests on 74 crystals, 83 quadrupole couplings of various elements lay typically 10% from the measured ones, and within 25% four times in five, though small ones can be far off."}, "notes": ["The gradients are for atoms at rest. Vzz is the tensor's principal value of largest size. A coupling is the size of eQVzz/h, for the isotope's tabulated quadrupole moment Q (Stone, IAEA, INDC(NDS)-0833, 2021). A site's number counts its element's sites in the structure's order.", "Spin–orbit coupling is left out, which can move the gradients at and beside Hf. In our tests it moved some heavy elements' by next to nothing, and Bi's in Bi₂Se₃ by over half.", "The remaining notes are on the crystal's structure and ground state.", "The gap in r²SCAN is typically 20 to 30% too narrow, by our tests."], "caution": "Some of these results are doubtful; see the notes after them.", "structure": {"cell": {"a": 11.591, "b": 5.527, "c": 6.923}, "sites": [["Hf", "4c", 0.0606, 0.25, 0.1619], ["S", "4c", 0.3461, 0.25, 0.9737], ["O", "4a", 0, 0, 0], ["O", "4c", 0.2247, 0.25, 0.037], ["O", "4c", 0.4191, 0.25, 0.1483], ["O", "8d", 0.1323, 0.5304, 0.3617]], "relaxed_in": "r²SCAN", "starting_structure": "a guess, made by putting other elements into another crystal's structure, and relaxing or resizing it with learned potentials"}, "values": {"sites": {"Hf": {"Vzz_1e21_V_per_m2": 16.5, "asymmetry": 0.4, "isotope": "177Hf", "quadrupole_coupling_size_MHz": 1346, "highest_NQR_line_MHz": 284}, "S": {"Vzz_1e21_V_per_m2": -1.12, "asymmetry": 0.94, "isotope": "33S", "quadrupole_coupling_size_MHz": 1.88, "highest_NQR_line_MHz": 1.07}, "O1": {"Vzz_1e21_V_per_m2": -1.85, "asymmetry": 0.5, "Vzz_axis": "at 83° to its shortest bond (to Hf)", "isotope": "17O", "quadrupole_coupling_size_MHz": 1.15, "highest_NQR_line_MHz": 0.329}, "O2": {"Vzz_1e21_V_per_m2": 14.8, "asymmetry": 0.04, "Vzz_axis": "towards a neighbouring S", "isotope": "17O", "quadrupole_coupling_size_MHz": 9.18, "highest_NQR_line_MHz": 2.75}, "O3": {"Vzz_1e21_V_per_m2": 14.7, "asymmetry": 0.05, "Vzz_axis": "towards a neighbouring S", "isotope": "17O", "quadrupole_coupling_size_MHz": 9.08, "highest_NQR_line_MHz": 2.72}, "O4": {"Vzz_1e21_V_per_m2": 14.5, "asymmetry": 0.02, "Vzz_axis": "towards a neighbouring S", "isotope": "17O", "quadrupole_coupling_size_MHz": 8.95, "highest_NQR_line_MHz": 2.69}}}, "ground_state": {"method": "r²SCAN", "program": "dft", "energy_above_hull_meV_per_atom": 8, "magnetic_order": "none"}, "notes_on_the_results": {"notes": ["By Löwdin's projections, O2's p orbital along the axis of Vzz holds 1.45 electrons, and the two across it 1.79 each on average; O3's p orbital along the axis of Vzz holds 1.45 electrons, and the two across it 1.79 each on average; O4's p orbital along the axis of Vzz holds 1.46 electrons, and the two across it 1.79 each on average. These counts move charge from anions to cations, so they compare only between sites with like neighbours, and to about 0.03 electron. In our tests such counts followed large changes of a gradient, but not always those of about 10%.", "Where the asymmetry is near 1, Vzz's sign and axis say little."]}, "run_times": {"this_property": ["r²SCAN single point with electric field gradients (28 atoms, 80 k-points): 14 s on 16 vCPUs (AMD EPYC).", "r²SCAN single point (28 atoms, 80 k-points): 20 s on 16 vCPUs (AMD EPYC).", "Together these used 9.1 vCPU-minutes."]}}